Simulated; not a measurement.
{"formula": "BaSn(OH)6", "space_group": "P2_1/c", "property": "lattice thermal conductivity", "of": {"temperature_K": 300}, "method": {"name": "the phonons' Boltzmann equation with three-phonon, four-phonon and isotope scattering, and wave-like tunnelling between branches, on forces from r²SCAN", "program": "The DFT code, phono3py 4.13 and FourPhonon 1.3, with our own scripts for the force constants", "known_error": "In our tests near 300 K, some in PBEsol, crystals that were too anharmonic for this method or had imaginary modes came out at 0.3 to 4 times the measured value."}, "notes": ["An element's sites are numbered in the order in which the structure lists them.", "Wavevectors q are in the reciprocal axes of the conventional cell.", "The values leave out spin–orbit coupling.", "The remaining notes are on the crystal's structure and ground state.", "The gap in r²SCAN is typically 20 to 30% too narrow, by our tests."], "caution": "Some of these results are doubtful; see the notes after them.", "structure": {"cell": {"a": 9.361, "b": 6.38, "c": 11.023, "beta": 118.27}, "sites": [["Ba", "4e", 0.1792, 0.0036, 0.7174], ["Sn", "2a", 0, 0, 0], ["Sn", "2d", 0.5, 0, 0.5], ["O", "4e", 0.0432, 0.5965, 0.693], ["O", "4e", 0.0901, 0.7123, 0.9807], ["O", "4e", 0.2213, 0.1486, 0.0818], ["O", "4e", 0.2873, 0.1585, 0.3944], ["O", "4e", 0.3726, 0.717, 0.455], ["O", "4e", 0.4946, 0.0214, 0.6886], ["H", "4e", 0.1309, 0.512, 0.7635], ["H", "4e", 0.1848, 0.7289, 0.9663], ["H", "4e", 0.261, 0.2211, 0.4632], ["H", "4e", 0.3088, 0.0713, 0.1569], ["H", "4e", 0.4241, 0.6223, 0.5319], ["H", "4e", 0.4904, 0.1696, 0.7051]], "relaxed_in": "r²SCAN", "starting_structure": "a measured one from the Crystallography Open Database"}, "values": {"conductivity_W_per_m_K": null}, "ground_state": {"method": "r²SCAN", "program": "dft", "energy_above_hull_meV_per_atom": 0, "magnetic_order": "none"}, "notes_on_the_results": {"notes": ["The conductivity isn't settled, since the calculation gives its phonons a mean width of 94.3% of their frequencies, counting none as over 100%, which is too wide for the method, whose limit is 8%. That width may be the method's error, since the crystal has stiff bonds, with phonons up to 3783 cm⁻¹, and where such bonds swing, as in a molecular ion, this method can overstate four-phonon scattering. Without four-phonon scattering, whose calculated rates are unsure once they are so high, the mean width would be 6.8%. The fitted force constants give no imaginary phonon.", "The mesh of phonons is too coarse for it. The solution itself came to 1.21 W/(m K), as a mean over directions. That and the figures below may be far off, and count as no values. In our tests, crystals that were too anharmonic mostly came out at 0.4 to 0.9 times their measured conductivities, but CuI at 4 times. The force constants were fitted to the forces in 70 randomly displaced supercells, with Born charges found by perturbation theory with r²SCAN.", "By direction, the solution came to 0.79 W/(m K) along a, 1.68 along b and 1.01 along c, and its principal values are 0.77, 1.17 and 1.68. The lowest lies 12° from a.", "The heat capacity is 2.31 MJ/(m³ K). In displacements as large as classical thermal motion's, the cubic forces are 20% of the harmonic ones. The strongest bonds set that figure, which says little of a loosely held atom. Over all the modes, most of which carry little heat, the phonons' widths are on average 94.3% of their frequencies, and would be 6.8% without four-phonon scattering. Four-phonon collisions make 94% of the scattering of those that carry the heat.", "Half of the heat is carried by phonons below 29 cm⁻¹, and nine tenths below 250, in a spectrum that reaches 3783 and whose widest gap runs from 1169 to 3291. Half is carried by free paths of over 0.28 nm, in modes that hold 0.11% of the heat capacity. Half is carried by phonons that are faster than 2.0 km/s, and half by those that live longer than 0.16 ps. These medians follow whichever modes still carry the heat, so more scattering can raise them. Those figures are of the mean over directions. In the worst one, half of the heat is carried by modes that hold 1.3% of the heat capacity, and the carriers' velocities have a median component that way of 0.72 km/s, and their lifetimes a median of 0.03 ps. In the best, those are 0.03%, 2.6 km/s and 0.46 ps.", "By frequency, in steps of 100 cm⁻¹ from zero, the shares of the heat are 83, 5, 3, 1, 3 and 1%, with 5% above 600. By branch, counted from the lowest at each wavevector, the first 6 carry 17, 52, 1, 1, 1 and 1%, and the other 162 together 26%.", "These are the 8 modes with the largest shares of the heat on this mesh of 75 wavevectors, each with its number of equivalent wavevectors, its frequency, speed and lifetime, and their joint share: branch 2 at q = (0, 1/5, 0), ×2, 29 cm⁻¹, 2.7 km/s, 0.86 ps, 37.9%; branch 1 at q = (0, 1/5, 0), ×2, 23 cm⁻¹, 2.0 km/s, 0.42 ps, 10.7%; branch 2 at q = (0, 1/5, 1/3), ×4, 35 cm⁻¹, 1.9 km/s, 0.16 ps, 5.3%; branch 2 at q = (1/5, 1/5, 0), ×4, 31 cm⁻¹, 2.2 km/s, 0.11 ps, 4.9%; branch 1 at q = (1/5, 1/5, −1/3), ×4, 30 cm⁻¹, 1.8 km/s, 0.07 ps, 2.5%; branch 2 at q = (1/5, 1/5, −1/3), ×4, 34 cm⁻¹, 2.3 km/s, 0.04 ps, 1.7%; branch 2 at q = (1/5, 0, 0), ×2, 22 cm⁻¹, 2.6 km/s, 0.04 ps, 1.2%; branch 1 at q = (0, 0, 1/3), ×2, 24 cm⁻¹, 1.9 km/s, 0.06 ps, 1.2%. The modes nearest Γ also stand for the longer waves that the mesh misses, so their shares, and those of the lowest frequencies, depend on the mesh. The four-phonon rates are sampled at random, so the lifetime and share of a mode that is scattered mostly that way can be far off.", "It would be 52% higher without four-phonon scattering, the same with one isotope of each element, and the same by relaxation times. Tunnelling between modes gives 99% of it, or 1.2 W/(m K), which is left out of the shares of the heat above. In grains of 100 nm, whose walls scatter every phonon, it is 1.21 W/(m K), or 100% as much. That includes 1.2 W/(m K) of tunnelling, which was calculated again with the walls' scattering added to the modes' widths. Of the heat in those grains, tunnelling aside, half is carried below 29 cm⁻¹ and nine tenths below 257, and the lowest three branches carry 70%. With tunnelling, the conductivity within such a grain is 0.79 W/(m K) along a, 1.68 along b and 1.01 along c. Tunnelling isn't calculated again for the mean values without four-phonon scattering and with one isotope of each element, but is held at 1.2 W/(m K).", "By the fitted force constants, the lowest optical mode at Γ is 28 cm⁻¹, with 46% of its kinetic energy on O (28% on O6 and 13% on O5), 37% on Sn (35% on Sn2) and 13% on H (11% on H5); and the lowest mode of the waves that double the cell, at q = (1/2, 0, 0), is 27 cm⁻¹, with 45% of its kinetic energy on O (26% on O6 and 12% on O5), 29% on Sn (29% on Sn2), 15% on H (13% on H5) and 11% on Ba. Under 40 cm⁻¹ the fit can be off by tens of cm⁻¹, and can hide a weak instability. A mode can be low because its atoms are heavy, so these shares needn't show which atom is held most loosely.", "At 300 K its phonons are strongly damped. Heat then also shifts their frequencies, which is left out, and can change the value by a third or more. The widths and the four-phonon share may be too high, and the conductivity too low, since the crystal has stiff bonds, with phonons up to 3783 cm⁻¹, and where such bonds swing, as in a molecular ion, this method can overstate four-phonon scattering. Hydrogen's zero-point motion is large, and its effect on the force constants is left out. In our test, r²SCAN gave LiH 1.5 times its measured conductivity, and NaH 3 times a pressed pellet's.", "In its harmonic spectrum, by frozen waves, a mode at Γ or on the zone's boundary is too soft, beside the calculation's noise, to be sure of its frequency or that it's real."]}, "run_times": {"this_property": ["Drawing of randomly displaced supercells: 11 s on 4 vCPUs (Intel Xeon).", "r²SCAN single point, 74 runs: from 9 s (224 atoms, 2 k-points) to 74 s (280 atoms, 4 k-points) on 16 vCPUs, summing to 40 min.", "r²SCAN DFPT permittivity and Born charges with their ground state (56 atoms, 18 k-points, further k-points of its own for the field's response): 97 s on 16 vCPUs (Intel Xeon).", "phono3py and FourPhonon, phonon Boltzmann transport with three-phonon scattering and randomly sampled four-phonon processes, after a fit of force constants to given forces (56 atoms, 75 three-phonon q-points): 21 min on 32 vCPUs (AMD EPYC).", "Together these used 22 vCPU-hours."]}}